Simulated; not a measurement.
{"series": "The ions of YX2, in the gas", "what_changes": "the ligand X", "about": "These values are gathered from the members' own records, and the series may have further members that aren't given here. A pair of members is compared in the methods that have both. The methods disagree on it if two put it in opposite orders, each by more than any stated margin, and it's otherwise too close to tell if one is within that margin. Signs are counted likewise. A percentage is null where the mean size is within the margin. Agreement between methods doesn't show that they're right.", "quantities": [{"quantity": "the vertical ionisation energy, in eV", "methods_and_checks": ["Single points in PySCF, in a triple-zeta basis with diffuse functions (quadruple zeta for CCSD(T)), on ωB97X-D3(BJ) structures, with a shared spin–orbit shift and, unless the value is vertical, zero-point energy. A member may never have been made. The check that follows covers only the members that are marked as within it. On 24 measured vertical ionisation energies of transition metals' compounds (d⁰ and d¹⁰ halides and oxides, metallocenes and two carbonyls), ωB97M-V is off by a mean of 0.22 eV (2.3%), which passes the limit of 5% that was set beforehand, as do its trends."], "members": [{"member": "YCp2 (X = Cp)", "ωB97M-V": 4.69, "PBE0-D3(BJ)": 4.74, "r²SCAN-D4": 4.79, "B2GP-PLYP-D3(BJ)": 4.72}, {"member": "Y(MeCp)2 (X = MeCp, methylcyclopentadienyl)", "ωB97M-V": 4.58, "PBE0-D3(BJ)": 4.62, "r²SCAN-D4": 4.68, "B2GP-PLYP-D3(BJ)": 4.61}, {"member": "Y(EtCp)2 (X = EtCp, ethylcyclopentadienyl)", "ωB97M-V": 4.54, "PBE0-D3(BJ)": 4.58, "r²SCAN-D4": 4.63, "B2GP-PLYP-D3(BJ)": 4.57}, {"member": "YH2 (X = H)", "ωB97M-V": 6.21, "PBE0-D3(BJ)": 6.29, "r²SCAN-D4": 6.29, "B2GP-PLYP-D3(BJ)": 6.27, "CCSD(T)": 6.24}, {"member": "YMe2 (X = Me)", "ωB97M-V": 5.75, "PBE0-D3(BJ)": 5.81, "r²SCAN-D4": 5.8, "B2GP-PLYP-D3(BJ)": 5.81, "CCSD(T)": 5.84}, {"member": "YF2 (X = F)", "ωB97M-V": 6.5, "PBE0-D3(BJ)": 6.62, "r²SCAN-D4": 6.52, "B2GP-PLYP-D3(BJ)": 6.6, "CCSD(T)": 6.58}, {"member": "YCl2 (X = Cl)", "ωB97M-V": 6.65, "PBE0-D3(BJ)": 6.71, "r²SCAN-D4": 6.64, "B2GP-PLYP-D3(BJ)": 6.72, "CCSD(T)": 6.72}, {"member": "YBr2 (X = Br)", "ωB97M-V": 6.62, "PBE0-D3(BJ)": 6.64, "r²SCAN-D4": 6.58, "B2GP-PLYP-D3(BJ)": 6.66, "CCSD(T)": 6.67}, {"member": "YI2 (X = I)", "ωB97M-V": 6.53, "PBE0-D3(BJ)": 6.5, "r²SCAN-D4": 6.44, "B2GP-PLYP-D3(BJ)": 6.5, "CCSD(T)": 6.52}, {"member": "Y(NH2)2 (X = NH2, amido)", "ωB97M-V": 5.48, "PBE0-D3(BJ)": 5.56, "r²SCAN-D4": 5.48, "B2GP-PLYP-D3(BJ)": 5.57, "CCSD(T)": 5.61}, {"member": "Y(OH)2 (X = OH, hydroxo)", "ωB97M-V": 5.64, "PBE0-D3(BJ)": 5.75, "r²SCAN-D4": 5.68, "B2GP-PLYP-D3(BJ)": 5.74, "CCSD(T)": 5.76}, {"member": "Y(OMe)2 (X = OMe, methoxo)", "ωB97M-V": 5.48, "PBE0-D3(BJ)": 5.56, "r²SCAN-D4": 5.49, "B2GP-PLYP-D3(BJ)": 5.53, "CCSD(T)": 5.58}, {"member": "Y(SH)2 (X = SH, sulfanyl)", "ωB97M-V": 6.36, "PBE0-D3(BJ)": 6.39, "r²SCAN-D4": 6.31, "B2GP-PLYP-D3(BJ)": 6.41, "CCSD(T)": 6.45}, {"member": "Y(iPr-fmd)2 (X = iPr-fmd, N,N'-diisopropylformamidinato)", "ωB97M-V": 4.32, "PBE0-D3(BJ)": 4.42, "r²SCAN-D4": 4.49, "B2GP-PLYP-D3(BJ)": 4.36}], "agreement": {"margin": 0.05, "all methods": {"on_each_member's_sign": {"agree": 14, "disagree": 0}, "on_each_pair's_order": {"agree": 85, "disagree": 0, "too_close_to_tell": 6}}, "PBE0-D3(BJ) against ωB97M-V": {"on_each_member's_sign": {"agree": 14, "disagree": 0}, "on_each_pair's_order": {"agree": 86, "disagree": 0, "too_close_to_tell": 5}, "mean_difference": 0.06, "mean_absolute_difference_as_percent_of_the_mean_size": 1.1, "mean_absolute_difference_in_changes_between_members_as_percent_of_their_mean_size": 4.6}, "r²SCAN-D4 against ωB97M-V": {"on_each_member's_sign": {"agree": 14, "disagree": 0}, "on_each_pair's_order": {"agree": 86, "disagree": 0, "too_close_to_tell": 5}, "mean_difference": 0.0336, "mean_absolute_difference_as_percent_of_the_mean_size": 1.1, "mean_absolute_difference_in_changes_between_members_as_percent_of_their_mean_size": 8.4}, "B2GP-PLYP-D3(BJ) against ωB97M-V": {"on_each_member's_sign": {"agree": 14, "disagree": 0}, "on_each_pair's_order": {"agree": 87, "disagree": 0, "too_close_to_tell": 4}, "mean_difference": 0.0514, "mean_absolute_difference_as_percent_of_the_mean_size": 1.0, "mean_absolute_difference_in_changes_between_members_as_percent_of_their_mean_size": 3.8}, "CCSD(T) against ωB97M-V": {"on_each_member's_sign": {"agree": 10, "disagree": 0}, "on_each_pair's_order": {"agree": 42, "disagree": 0, "too_close_to_tell": 3}, "mean_difference": 0.075, "mean_absolute_difference_as_percent_of_the_mean_size": 1.3, "mean_absolute_difference_in_changes_between_members_as_percent_of_their_mean_size": 8.7}}}, {"quantity": "the adiabatic ionisation energy, in eV", "methods_and_checks": ["Single points in PySCF, in a triple-zeta basis with diffuse functions (quadruple zeta for CCSD(T)), on ωB97X-D3(BJ) structures, with a shared spin–orbit shift and, unless the value is vertical, zero-point energy. A member may never have been made. Each ion has the lowest form that any start reached. Other isomers weren't searched for, and may lie lower. The check that follows covers only the members that are marked as within it. On 23 measured adiabatic ionisation energies of transition metals' compounds (small oxides, carbonyls, Cp compounds and three monofluorides), ωB97M-V is off by a mean of 0.22 eV (2.9%), which passes the limit of 5% that was set beforehand, as do its trends."], "members": [{"member": "YCp2 (X = Cp)", "ωB97M-V": 4.67, "PBE0-D3(BJ)": 4.72, "r²SCAN-D4": 4.79, "B2GP-PLYP-D3(BJ)": 4.72}, {"member": "Y(MeCp)2 (X = MeCp, methylcyclopentadienyl)", "ωB97M-V": 4.56, "PBE0-D3(BJ)": 4.58, "r²SCAN-D4": 4.65, "B2GP-PLYP-D3(BJ)": 4.59}, {"member": "Y(EtCp)2 (X = EtCp, ethylcyclopentadienyl)", "note": "Y(EtCp)2⁺ has 2 new Y–C contacts at a bonding distance (2.86 Å). So this value isn't comparable with an intact ion's.", "ωB97M-V": 4.19, "PBE0-D3(BJ)": 4.25, "r²SCAN-D4": 4.27, "B2GP-PLYP-D3(BJ)": 4.17}, {"member": "YH2 (X = H)", "ωB97M-V": 6.14, "PBE0-D3(BJ)": 6.22, "r²SCAN-D4": 6.23, "B2GP-PLYP-D3(BJ)": 6.2, "CCSD(T)": 6.2}, {"member": "YMe2 (X = Me)", "ωB97M-V": 5.68, "PBE0-D3(BJ)": 5.73, "r²SCAN-D4": 5.71, "B2GP-PLYP-D3(BJ)": 5.75, "CCSD(T)": 5.78}, {"member": "YF2 (X = F)", "note": "It's within the check.", "ωB97M-V": 6.41, "PBE0-D3(BJ)": 6.49, "r²SCAN-D4": 6.42, "B2GP-PLYP-D3(BJ)": 6.52, "CCSD(T)": 6.5}, {"member": "YCl2 (X = Cl)", "ωB97M-V": 6.56, "PBE0-D3(BJ)": 6.57, "r²SCAN-D4": 6.52, "B2GP-PLYP-D3(BJ)": 6.63, "CCSD(T)": 6.64}, {"member": "YBr2 (X = Br)", "ωB97M-V": 6.54, "PBE0-D3(BJ)": 6.52, "r²SCAN-D4": 6.47, "B2GP-PLYP-D3(BJ)": 6.57, "CCSD(T)": 6.61}, {"member": "YI2 (X = I)", "ωB97M-V": 6.49, "PBE0-D3(BJ)": 6.42, "r²SCAN-D4": 6.37, "B2GP-PLYP-D3(BJ)": 6.45, "CCSD(T)": 6.51}, {"member": "Y(NH2)2 (X = NH2, amido)", "ωB97M-V": 5.41, "PBE0-D3(BJ)": 5.47, "r²SCAN-D4": 5.4, "B2GP-PLYP-D3(BJ)": 5.51, "CCSD(T)": 5.56}, {"member": "Y(OH)2 (X = OH, hydroxo)", "ωB97M-V": 5.58, "PBE0-D3(BJ)": 5.65, "r²SCAN-D4": 5.6, "B2GP-PLYP-D3(BJ)": 5.69, "CCSD(T)": 5.71}, {"member": "Y(OMe)2 (X = OMe, methoxo)", "ωB97M-V": 5.41, "PBE0-D3(BJ)": 5.47, "r²SCAN-D4": 5.41, "B2GP-PLYP-D3(BJ)": 5.47, "CCSD(T)": 5.5}, {"member": "Y(SH)2 (X = SH, sulfanyl)", "ωB97M-V": 6.18, "PBE0-D3(BJ)": 6.16, "r²SCAN-D4": 6.08, "B2GP-PLYP-D3(BJ)": 6.21, "CCSD(T)": 6.27}, {"member": "Y(iPr-fmd)2 (X = iPr-fmd, N,N'-diisopropylformamidinato)", "ωB97M-V": 3.92, "PBE0-D3(BJ)": 3.96, "r²SCAN-D4": 4.05, "B2GP-PLYP-D3(BJ)": 3.92}], "agreement": {"margin": 0.05, "all methods": {"on_each_member's_sign": {"agree": 14, "disagree": 0}, "on_each_pair's_order": {"agree": 85, "disagree": 2, "too_close_to_tell": 4}}, "PBE0-D3(BJ) against ωB97M-V": {"on_each_member's_sign": {"agree": 14, "disagree": 0}, "on_each_pair's_order": {"agree": 85, "disagree": 1, "too_close_to_tell": 5}, "mean_difference": 0.0336, "mean_absolute_difference_as_percent_of_the_mean_size": 0.9, "mean_absolute_difference_in_changes_between_members_as_percent_of_their_mean_size": 4.7}, "r²SCAN-D4 against ωB97M-V": {"on_each_member's_sign": {"agree": 14, "disagree": 0}, "on_each_pair's_order": {"agree": 85, "disagree": 0, "too_close_to_tell": 6}, "mean_difference": 0.0164, "mean_absolute_difference_as_percent_of_the_mean_size": 1.2, "mean_absolute_difference_in_changes_between_members_as_percent_of_their_mean_size": 8.9}, "B2GP-PLYP-D3(BJ) against ωB97M-V": {"on_each_member's_sign": {"agree": 14, "disagree": 0}, "on_each_pair's_order": {"agree": 85, "disagree": 1, "too_close_to_tell": 5}, "mean_difference": 0.0471, "mean_absolute_difference_as_percent_of_the_mean_size": 1.0, "mean_absolute_difference_in_changes_between_members_as_percent_of_their_mean_size": 5.1}, "CCSD(T) against ωB97M-V": {"on_each_member's_sign": {"agree": 10, "disagree": 0}, "on_each_pair's_order": {"agree": 40, "disagree": 0, "too_close_to_tell": 5}, "mean_difference": 0.088, "mean_absolute_difference_as_percent_of_the_mean_size": 1.5, "mean_absolute_difference_in_changes_between_members_as_percent_of_their_mean_size": 7.3}}}, {"quantity": "the adiabatic electron affinity, in eV", "methods_and_checks": ["Single points in PySCF, in a triple-zeta basis with diffuse functions (quadruple zeta for CCSD(T)), on ωB97X-D3(BJ) structures, with a shared spin–orbit shift and, unless the value is vertical, zero-point energy. A member may never have been made. Each ion has the lowest form that any start reached. Other isomers weren't searched for, and may lie lower. The check that follows covers only the members that are marked as within it. On 36 measured adiabatic electron affinities of transition metals' compounds (mostly oxides and carbonyls, with only two halides), ωB97M-V is off by a mean of 0.20 eV (9.8%), which passes the limit of 12% that was set beforehand, as do its trends."], "members": [{"member": "YCp2 (X = Cp)", "note": "In ωB97M-V, YCp2⁻ is a mixture of spins (⟨S²⟩ is 0.22, against 0.00 for a pure singlet), and no energy is corrected for that.", "ωB97M-V": 0.31, "PBE0-D3(BJ)": 0.38, "r²SCAN-D4": 0.47, "B2GP-PLYP-D3(BJ)": 0.32}, {"member": "Y(MeCp)2 (X = MeCp, methylcyclopentadienyl)", "note": "In ωB97M-V, Y(MeCp)2⁻ is a mixture of spins (⟨S²⟩ is 0.19, against 0.00 for a pure singlet), and no energy is corrected for that.", "ωB97M-V": 0.28, "PBE0-D3(BJ)": 0.35, "r²SCAN-D4": 0.43, "B2GP-PLYP-D3(BJ)": 0.29}, {"member": "Y(EtCp)2 (X = EtCp, ethylcyclopentadienyl)", "note": "In ωB97M-V, Y(EtCp)2⁻ is a mixture of spins (⟨S²⟩ is 0.28, against 0.00 for a pure singlet), and no energy is corrected for that.", "ωB97M-V": 0.28, "PBE0-D3(BJ)": 0.36, "r²SCAN-D4": 0.45, "B2GP-PLYP-D3(BJ)": 0.29}, {"member": "YH2 (X = H)", "note": "In the reference determinant of CCSD(T), YH2⁻ is a mixture of spins (⟨S²⟩ is 0.41, against 0.00 for a pure singlet), which makes CCSD(T) less sure.", "ωB97M-V": 0.82, "PBE0-D3(BJ)": 0.77, "r²SCAN-D4": 0.87, "B2GP-PLYP-D3(BJ)": 0.82, "CCSD(T)": 1.05}, {"member": "YMe2 (X = Me)", "ωB97M-V": 0.9, "PBE0-D3(BJ)": 0.81, "r²SCAN-D4": 0.72, "B2GP-PLYP-D3(BJ)": 0.91, "CCSD(T)": 1.13}, {"member": "YF2 (X = F)", "ωB97M-V": 1.19, "PBE0-D3(BJ)": 1.09, "r²SCAN-D4": 0.98, "B2GP-PLYP-D3(BJ)": 1.17, "CCSD(T)": 1.35}, {"member": "YCl2 (X = Cl)", "ωB97M-V": 1.59, "PBE0-D3(BJ)": 1.36, "r²SCAN-D4": 1.19, "B2GP-PLYP-D3(BJ)": 1.52, "CCSD(T)": 1.64}, {"member": "YBr2 (X = Br)", "ωB97M-V": 1.7, "PBE0-D3(BJ)": 1.47, "r²SCAN-D4": 1.29, "B2GP-PLYP-D3(BJ)": 1.62, "CCSD(T)": 1.76}, {"member": "YI2 (X = I)", "ωB97M-V": 1.83, "PBE0-D3(BJ)": 1.58, "r²SCAN-D4": 1.41, "B2GP-PLYP-D3(BJ)": 1.71, "CCSD(T)": 1.85}, {"member": "Y(NH2)2 (X = NH2, amido)", "ωB97M-V": 0.76, "PBE0-D3(BJ)": 0.67, "r²SCAN-D4": 0.59, "B2GP-PLYP-D3(BJ)": 0.75, "CCSD(T)": 0.93}, {"member": "Y(OH)2 (X = OH, hydroxo)", "ωB97M-V": 0.75, "PBE0-D3(BJ)": 0.66, "r²SCAN-D4": 0.57, "B2GP-PLYP-D3(BJ)": 0.73, "CCSD(T)": 0.91}, {"member": "Y(OMe)2 (X = OMe, methoxo)", "ωB97M-V": 0.8, "PBE0-D3(BJ)": 0.7, "r²SCAN-D4": 0.62, "B2GP-PLYP-D3(BJ)": 0.75, "CCSD(T)": 0.94}, {"member": "Y(SH)2 (X = SH, sulfanyl)", "ωB97M-V": 1.54, "PBE0-D3(BJ)": 1.36, "r²SCAN-D4": 1.24, "B2GP-PLYP-D3(BJ)": 1.48, "CCSD(T)": 1.63}, {"member": "Y(iPr-fmd)2 (X = iPr-fmd, N,N'-diisopropylformamidinato)", "note": "In ωB97M-V the anion lies above the neutral and a free electron, so it's at best metastable. The methods disagree on the spin of Y(iPr-fmd)2⁻: the triplet is lower in r²SCAN-D4, by up to 0.10 eV. The relaxed Y(iPr-fmd)2⁻ is taken as the singlet in every method. Y(iPr-fmd)2⁻ holds its electron so weakly that more diffuse functions might bind it markedly more.", "ωB97M-V": -0.08, "PBE0-D3(BJ)": -0.21, "r²SCAN-D4": -0.25, "B2GP-PLYP-D3(BJ)": -0.16}], "agreement": {"margin": 0.05, "all methods": {"on_each_member's_sign": {"agree": 14, "disagree": 0}, "on_each_pair's_order": {"agree": 81, "disagree": 1, "too_close_to_tell": 9}}, "PBE0-D3(BJ) against ωB97M-V": {"on_each_member's_sign": {"agree": 14, "disagree": 0}, "on_each_pair's_order": {"agree": 82, "disagree": 0, "too_close_to_tell": 9}, "mean_difference": -0.0943, "mean_absolute_difference_as_percent_of_the_mean_size": 13.7, "mean_absolute_difference_in_changes_between_members_as_percent_of_their_mean_size": 18.0}, "r²SCAN-D4 against ωB97M-V": {"on_each_member's_sign": {"agree": 14, "disagree": 0}, "on_each_pair's_order": {"agree": 81, "disagree": 1, "too_close_to_tell": 9}, "mean_difference": -0.149, "mean_absolute_difference_as_percent_of_the_mean_size": 24.6, "mean_absolute_difference_in_changes_between_members_as_percent_of_their_mean_size": 34.0}, "B2GP-PLYP-D3(BJ) against ωB97M-V": {"on_each_member's_sign": {"agree": 14, "disagree": 0}, "on_each_pair's_order": {"agree": 83, "disagree": 0, "too_close_to_tell": 8}, "mean_difference": -0.0336, "mean_absolute_difference_as_percent_of_the_mean_size": 4.3, "mean_absolute_difference_in_changes_between_members_as_percent_of_their_mean_size": 7.0}, "CCSD(T) against ωB97M-V": {"on_each_member's_sign": {"agree": 10, "disagree": 0}, "on_each_pair's_order": {"agree": 40, "disagree": 0, "too_close_to_tell": 5}, "mean_difference": 0.131, "mean_absolute_difference_as_percent_of_the_mean_size": 11.0, "mean_absolute_difference_in_changes_between_members_as_percent_of_their_mean_size": 17.3}}}, {"quantity": "the peak of the total cross section for ionisation by electrons, in Å²", "methods_and_checks": ["The binary-encounter-Bethe (BEB) model, on PySCF's Hartree–Fock orbitals with its threshold moved to DFT's ionisation energy, or on G₀W₀'s levels from ωB97X-D3(BJ). Both have core potentials beyond Ne. On 1 measured peak cross section of a transition metal's compound, BEB on Hartree–Fock's levels is off by 0.30 Å² (2.0%), but that is too few to judge."], "members": [{"member": "YCp2 (X = Cp)", "BEB on Hartree–Fock's levels": 26.7, "BEB on G₀W₀'s levels": 30.3}, {"member": "Y(MeCp)2 (X = MeCp, methylcyclopentadienyl)", "BEB on Hartree–Fock's levels": 31.8, "BEB on G₀W₀'s levels": 36.4}, {"member": "Y(EtCp)2 (X = EtCp, ethylcyclopentadienyl)", "BEB on Hartree–Fock's levels": 36.7, "BEB on G₀W₀'s levels": 42.2}, {"member": "YH2 (X = H)", "BEB on Hartree–Fock's levels": 6.99, "BEB on G₀W₀'s levels": 7.43}, {"member": "YMe2 (X = Me)", "BEB on Hartree–Fock's levels": 12.1, "BEB on G₀W₀'s levels": 13.4}, {"member": "YF2 (X = F)", "BEB on Hartree–Fock's levels": 6.14, "BEB on G₀W₀'s levels": 7.14}, {"member": "YCl2 (X = Cl)", "BEB on Hartree–Fock's levels": 11.1, "BEB on G₀W₀'s levels": 12.3}, {"member": "YBr2 (X = Br)", "BEB on Hartree–Fock's levels": 12.9, "BEB on G₀W₀'s levels": 14.2}, {"member": "YI2 (X = I)", "BEB on Hartree–Fock's levels": 15.7, "BEB on G₀W₀'s levels": 17.0}, {"member": "Y(NH2)2 (X = NH2, amido)", "BEB on Hartree–Fock's levels": 10.7, "BEB on G₀W₀'s levels": 11.9}, {"member": "Y(OH)2 (X = OH, hydroxo)", "BEB on Hartree–Fock's levels": 8.53, "BEB on G₀W₀'s levels": 9.75}, {"member": "Y(OMe)2 (X = OMe, methoxo)", "BEB on Hartree–Fock's levels": 13.6, "BEB on G₀W₀'s levels": 15.6}, {"member": "Y(SH)2 (X = SH, sulfanyl)", "BEB on Hartree–Fock's levels": 13.4, "BEB on G₀W₀'s levels": 14.7}, {"member": "Y(iPr-fmd)2 (X = iPr-fmd, N,N'-diisopropylformamidinato)", "BEB on Hartree–Fock's levels": 47.7, "BEB on G₀W₀'s levels": 55.3}], "agreement": {"BEB on G₀W₀'s levels against BEB on Hartree–Fock's levels": {"on_each_member's_sign": {"agree": 14, "disagree": 0}, "on_each_pair's_order": {"agree": 91, "disagree": 0}, "mean_difference": 2.4, "mean_absolute_difference_as_percent_of_the_mean_size": 13.2, "mean_absolute_difference_in_changes_between_members_as_percent_of_their_mean_size": 15.9}}}, {"quantity": "the mean static electronic polarisability, in Å³", "methods_and_checks": ["ωB97M-V without its VV10 term, in PySCF, with all electrons in x2c-TZVPPall and diffuse functions. The polarisability is the electronic part alone, from the dipole in small static fields. The check that follows covers only the members that are marked as within it. On 16 measured polarisabilities (of hydrides, halides, three metallocenes and OsO4), ωB97M-V is off by a mean of 0.31 Å³ (3.6%), which passes the limit of 6% that was set beforehand, as do its trends."], "members": [{"member": "YCp2 (X = Cp)", "ωB97M-V": 31.8}, {"member": "Y(MeCp)2 (X = MeCp, methylcyclopentadienyl)", "ωB97M-V": 35.8}, {"member": "Y(EtCp)2 (X = EtCp, ethylcyclopentadienyl)", "ωB97M-V": 39.2}, {"member": "YH2 (X = H)", "ωB97M-V": 15.6}, {"member": "YMe2 (X = Me)", "ωB97M-V": 20.3}, {"member": "YF2 (X = F)", "ωB97M-V": 14.4}, {"member": "YCl2 (X = Cl)", "ωB97M-V": 17.1}, {"member": "YBr2 (X = Br)", "ωB97M-V": 19.0}, {"member": "YI2 (X = I)", "ωB97M-V": 22.3}, {"member": "Y(NH2)2 (X = NH2, amido)", "ωB97M-V": 19.6}, {"member": "Y(OH)2 (X = OH, hydroxo)", "ωB97M-V": 17.3}, {"member": "Y(OMe)2 (X = OMe, methoxo)", "ωB97M-V": 21.9}, {"member": "Y(SH)2 (X = SH, sulfanyl)", "ωB97M-V": 19.7}, {"member": "Y(iPr-fmd)2 (X = iPr-fmd, N,N'-diisopropylformamidinato)", "ωB97M-V": 43.7}]}]}